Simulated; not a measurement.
{"formula": "Tl3Mg2F7", "space_group": "I4/mmm", "property": "effective masses", "method": {"name": "r²SCAN without spin–orbit coupling or phonons, as the bare bands' conductivity masses, averaged over each edge's carriers at 300 K", "program": "The DFT code and BoltzTraP2 26.3.1", "known_error": "Without spin–orbit coupling, masses in compounds of Tl, Pb, Bi, Po or At can be far off, and in our tests on two lead chalcogenides were about four times the measured ones or more."}, "notes": ["A carrier's mass is the harmonic mean over directions.", "The distance to the next band is the least at one k-point, among the states within 0.1 eV of the edge.", "Spin–orbit coupling on its heavy atoms can change the masses markedly.", "Values are capped at 50 mₑ. A heavier mass is only rough, and the interpolation's noise can make it far too light.", "Coordinates of k are in the reciprocal axes of the conventional cell.", "The remaining notes are on the crystal's structure and ground state.", "Without spin–orbit coupling, the gap in r²SCAN of a halide of Tl or Pb is typically about 10% too narrow.", "With spin–orbit coupling a gap in r²SCAN is usually too narrow, so it needn't be nearer the real one than the gap without."], "structure": {"cell": {"a": 4.036, "c": 22.397}, "sites": [["Tl", "2a", 0, 0, 0], ["Tl", "4e", 0, 0, 0.1873], ["Mg", "4e", 0, 0, 0.4084], ["F", "2b", 0, 0, 0.5], ["F", "4e", 0, 0, 0.3204], ["F", "8g", 0, 0.5, 0.0926]], "relaxed_in": "r²SCAN", "starting_structure": "a calculated one, made by putting other elements into a structure from the Materials Project or the Crystallography Open Database and relaxing it with the learned potential PET-OMat"}, "values": {"electron_mass_mₑ": 0.74, "electron_masses_by_direction_mₑ": {"in the ab plane": 0.53, "along c": 3.4}, "electron_density_of_states_mass_mₑ": 2.2, "effective_density_of_conduction_states_at_300_K_per_cm3": 8.4e+19, "conduction_bottom_at": "near k = (0.46, 0, 0.92)", "distance_to_the_next_conduction_band_eV": 0.03, "hole_mass_mₑ": 1.5, "hole_masses_by_direction_mₑ": {"in the ab plane": 0.99, "along c": "over 50"}, "hole_density_of_states_mass_mₑ": 4.0, "effective_density_of_valence_states_at_300_K_per_cm3": 2e+20, "valence_top_at": "zone-boundary point k = (0.5, 0, 0.5)", "distance_to_the_next_valence_band_eV": 0.22}, "ground_state": {"method": "r²SCAN", "program": "dft", "energy_above_hull_meV_per_atom": 0, "magnetic_order": "none"}, "notes_on_the_results": {"notes": ["Holes, whose edge lies at the zone-boundary point k = (0.5, 0, 0.5): 0.99 mₑ in the ab plane and 2000 along c, with a harmonic mean of 1.49. Their density-of-states mass, with all bands and valleys, is 3.98 mₑ. At the edge's own wavevector, the next band lies 0.35 eV lower. Among the states within 0.1 eV of the edge, that vertical distance falls to about 0.22 eV."]}, "run_times": {"this_property": ["r²SCAN single point with band energies, 2 runs (12 atoms, 49 k-points): 8 s (bands at 2 k-points) and 12 s (bands at 40 k-points) on 4 vCPUs (Intel Xeon).", "r²SCAN single point with band energies, 5 runs (12 atoms, 49 k-points): from 5 s (bands at 129 k-points) to 18 s (bands at 320 k-points) on 16 vCPUs, summing to 62 s.", "BoltzTraP2, band interpolation and Boltzmann transport (12 atoms, 5 bands, 638 irreducible k-points): 24 s on 4 vCPUs (AMD EPYC).", "Together these used 19 vCPU-minutes."]}}